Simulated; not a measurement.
{"formula": "SrCa2RhO6", "space_group": "P2_1/c", "property": "effective masses", "method": {"name": "r²SCAN without spin–orbit coupling or phonons, as the bare bands' conductivity masses, averaged over each edge's carriers at 300 K", "program": "The DFT code and BoltzTraP2 26.3.1"}, "notes": ["A carrier's mass is the harmonic mean over directions.", "The distance to the next band is the least at one k-point, among the states within 0.1 eV of the edge.", "The moments are held in their order, which a real crystal may have lost at 300 K. Another order, even of nearly the same energy, can halve or double a heavy mass.", "Values are capped at 50 mₑ. A heavier mass is only rough, and the interpolation's noise can make it far too light.", "The remaining notes are on the crystal's structure and ground state.", "r²SCAN can choose the wrong magnetic order, or give one to a crystal that really has none."], "caution": "Some of these results are doubtful; see the notes after them.", "structure": {"cell": {"a": 5.547, "b": 6.015, "c": 9.762, "beta": 123.75}, "sites": [["Sr", "2a", 0, 0, 0], ["Ca", "4e", 0.2172, 0.0513, 0.7293], ["Rh", "2d", 0.5, 0, 0.5], ["O", "4e", 0.1741, 0.1616, 0.4634], ["O", "4e", 0.2505, 0.7394, 0.4045], ["O", "4e", 0.4099, 0.0889, 0.285]], "relaxed_in": "r²SCAN", "starting_structure": "a calculated one from the Alexandria database"}, "values": {"electron_mass_mₑ": 6.0, "electron_masses_by_direction_mₑ": {"along c": 3.4, "along b": 5.3, "normal to the bc plane": "over 50"}, "electron_density_of_states_mass_mₑ": 6.9, "effective_density_of_conduction_states_at_300_K_per_cm3": 4.5e+20, "distance_to_the_next_conduction_band_of_its_spin_eV": 0.0, "hole_mass_mₑ": 17, "hole_masses_by_direction_mₑ": {"at 13° from c": 9.4, "along b": 20, "at 13° from the normal to the bc plane": 50}, "hole_density_of_states_mass_mₑ": 16, "effective_density_of_valence_states_at_300_K_per_cm3": 1.7e+21, "distance_to_the_next_valence_band_of_its_spin_eV": 0.0}, "ground_state": {"method": "r²SCAN", "program": "dft", "energy_above_hull_meV_per_atom": 89, "magnetic_order": "antiferromagnetic"}, "notes_on_the_results": {"notes": ["Electrons: 3.43 mₑ along c, 5.27 along b and 67 normal to the bc plane, with a harmonic mean of 6.04. Their density-of-states mass, with all bands and valleys, is 6.85 mₑ. At the edge's own wavevector, the next band of its spin lies 0.05 eV higher. Among the states within 0.1 eV of the edge, that vertical distance falls to zero.", "The gap of these bands, 0.71 eV, is well under HSE06's, 1.53, so their edges may be other states than the real ones, or have other shapes.", "The magnetic cell is twice as large as the crystal's primitive cell. That folds the bands, so the next band can be the same one, brought from another wavevector.", "The remaining notes are on the crystal's structure and ground state.", "Without a U, the gap in r²SCAN of a compound with moments on an open d shell can be several times too narrow.", "The ground state leaves out spin–orbit coupling, which is strong on Rh, and can change or remove the moments, and with them the order and any gap."], "on_the_method": {"known_error": "We have no test on magnets or on bands as narrow as its electrons' and holes', whose masses depend strongly on the functional, and whose real carriers often hop as small polarons."}}, "run_times": {"this_property": ["r²SCAN single point with band energies, 7 runs (40 atoms, 72 k-points, spin-polarised): from 41 s (bands at 33 k-points) to 2.2 min (bands at 160 k-points) on 16 vCPUs (AMD EPYC), summing to 13 min.", "BoltzTraP2, band interpolation and Boltzmann transport (40 atoms, 32 bands, 490 irreducible k-points): 8 s on 4 vCPUs (AMD EPYC).", "Together these used 3.4 vCPU-hours."]}}